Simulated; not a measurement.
{"formula": "ScMo3B4", "space_group": "Amm2", "property": "plasma frequency and Fermi velocity", "method": {"name": "r²SCAN", "program": "The DFT code and BoltzTraP2 26.3.1", "known_error": "In our tests on 28 metals, its plasma frequencies missed the measured ones by 13% in the median and were mostly too high, most of all in the magnets Fe and FeSn, at 1.7 and 2.6 times the measured."}, "notes": ["BoltzTraP2 interpolated the bands from 392 irreducible k-points. The sums over the Fermi surface are at 300 K, without spin–orbit coupling. The plasma frequency is Drude's, unscreened. All electrons are taken to have one mean free path λ, which isn't calculated. Correlations that make electrons heavier are left out."], "structure": {"cell": {"a": 6.227, "b": 3.2, "c": 8.59}, "sites": [["Sc", "2a", 0, 0, 0], ["Mo", "2b", 0.5, 0, 0.0087], ["Mo", "4c", 0.2557, 0, 0.2964], ["B", "2a", 0, 0, 0.7098], ["B", "2b", 0.5, 0, 0.7147], ["B", "4c", 0.2525, 0, 0.5972]], "relaxed_in": "r²SCAN", "starting_structure": "a calculated one, made by putting other elements into a structure from the Materials Project or the Crystallography Open Database and relaxing it with the learned potential PET-OMat"}, "values": {"plasma_frequency_eV": 3.91, "rms_fermi_velocity_1e5_m_per_s": 4.24, "resistivity_times_mean_free_path_1e-16_ohm_m2": 14.2, "lowest_plasma_frequency_eV": 3.69, "highest_plasma_frequency_eV": 4.22, "resistivity_times_mean_free_path_along_best_axis_1e-16_ohm_m2": 12.5, "resistivity_times_mean_free_path_along_worst_axis_1e-16_ohm_m2": 15.8}, "ground_state": {"method": "r²SCAN", "program": "dft", "energy_above_hull_meV_per_atom": 50, "magnetic_order": "none"}, "notes_on_the_results": {"notes": ["The plasma frequency is 4.22 eV along b, 3.80 along c and 3.69 along a, with a root mean square of 3.91. On their own k-mesh, these sums have 0.35 states per eV and atom at the Fermi level.", "The resistivity times λ is 12.5 × 10⁻¹⁶ Ω m² along b, 14.6 along c and 15.8 along a, with a harmonic mean of 14.2."]}, "run_times": {"this_property": ["r²SCAN single point with band energies (8 atoms, 540 k-points, bands at 168 k-points): 19 s on 4 vCPUs (AMD EPYC).", "r²SCAN single point with band energies, 2 runs (8 atoms, 540 k-points): 9 s (bands at 392 k-points) and 10 s (bands at 320 k-points) on 16 vCPUs (AMD EPYC).", "BoltzTraP2, band interpolation and Boltzmann transport, 2 runs (8 atoms, 4 bands): 4 s (168 irreducible k-points) and 5 s (392 irreducible k-points) on 4 vCPUs (AMD EPYC).", "Together these used 6.9 vCPU-minutes."]}}